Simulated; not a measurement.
{"material": "A free film of tetragonal (P4₂/nmc) ZrO2 with (100) faces, 8 layers of cations thick, at its crystal's own lattice, with 1 × (HCl taken up) on each face of the cell", "series": ["A free film of tetragonal (P4₂/nmc) ZrO2 with (100) faces, 8 layers of cations thick, at its crystal's own lattice, with both faces ended alike. What changes is the ending.", "A free film of a compound in the phase tetragonal (P4₂/nmc) with (100) faces, 8 layers of cations thick, at its crystal's own lattice, with 1 × (HCl taken up) on each face of the cell. What changes is the compound.", "A free film of ZrO2 with faces that come from the fluorite cube's {110}, 8 layers of cations thick, at its crystal's own lattice, with 1 × (HCl taken up) on each face of the cell. What changes is the phase and its face.", "A free film of tetragonal (P4₂/nmc) ZrO2 with (100) faces, 8 layers of cations thick, at its crystal's own lattice, with n × (HCl taken up) on each face of the cell. What changes is the number n."], "method": "Plane-wave PAW DFT in VASP 6.6.1, with static nuclei and a 600 eV cutoff, on a neutral periodic film of Zr16O32Cl2H2 with 14 Å of vacuum and a dipole correction. It was cut from the crystal's r²SCAN+rVV10 structure (indexed on a cell of 3.595, 3.595 and 5.204 Å at 90.0°, 90.0° and 90.0°), with a face of 5.204 × 7.189 Å at 90.0°. Energies are on a 2×1 k-mesh that is shifted off Γ. Levels are on a 2×2 one with Γ, which can miss a band's edge, and so are HSE06's energies, as differences from r²SCAN+rVV10's. One-shot HSE06 is HSE06's energy and levels on r²SCAN+rVV10's orbitals, without self-consistency. There is no vibrational energy, substrate or electrode. The learned potential PET-MAD, with an electrostatic term of ours, relaxed 423 arrangements of a face on 1 cut of the crystal, with the inside held, and then 37 whole films. It also relaxed 1 start made from the forms that like films take at another thickness or strain, in a smaller cell or in a like compound. With steps from PET-MAD, r²SCAN+rVV10 relaxed 1 structure. No larger cell was searched, and no other phase unless this film or a like one fell into it. Every atom was free, with no symmetry. The other functionals' values are single points on that structure and on its crystal's. By our own marks, a film keeps its phase if at most a twentieth of its middle layers' bonds break, as few are new, and as vectors they lie within 0.3 Å of the crystal's on average, and keep 40% of the differences between their lengths. A bond that moves by over 1.2 Å counts as broken.", "known_errors": ["We have no measured energy for this sort of ending.", "The crystals' ionisation energies in HSE06, one-shot or self-consistent, against 9 from photoemission on oxides and GaN: 7% off on average (our mark is 10%), and 3 are too large in size; the changes between them are 71% off (mark 50%), and 24 of 27 go the right way. This missed our marks.", "A search with twice the effort, from another seed, found a lower form, by over 0.02 J/m², in 3 of 34 films with an ending or moved ions that keep their phase. The largest gain was 0.09 J/m², or 8% of their mean surface energy.", "The records give the forms so found, but a film with no such start may have missed as much.", "With hydrogen on the faces, the levels depend on which of several nearly tied arrangements is lowest. In 33 of our first 94 watered films with several forms, those within 0.1 eV of each other differed by over 0.5 eV in the vacuum's step, and by up to 1.9 eV, or 30% of an ionisation energy.", "In PBEsol, Quantum ESPRESSO's energies for each area differ from VASP's by 1.1% on average, in 82 of our bare films.", "On average over the 319 of our bare ZrO2 films that had both, one-shot HSE06 differs from self-consistent HSE06 by 0.2% in the energy for each area, +0.05 eV (+0.6%) in the ionisation energy and +0.12 eV (+2.4%) in the gap."], "doubts": ["Some of these results are doubtful; see the notes after them."], "thickness_at_the_crystal's_density_nm": 1.44, "r²SCAN+rVV10_phase": "Of the 96 bonds that its middle has as cut, it has broken 2, and it has made 0 new. As vectors they lie 0.17 Å from the crystal's, and have 95% of the differences between their lengths. The coordination there is 6.5. So it keeps its phase.", "energies": {"about": "The film's energy over that of its crystal and the gases, for the area of its two faces, so it's their mean. The cell takes up 2 HCl, as free molecules at 0 K.", "surface_energy_J_per_m2": {"r²SCAN+rVV10": 0.714, "r²SCAN": 0.54, "PBEsol": 0.497, "LDA": 0.6, "one-shot HSE06": 0.458, "spread_as_percent_of_the_main_value": 36}, "the_compound's_usual_phase": "monoclinic (P2₁/c)", "the_film's_energy_over_that_phase's_crystal_and_the_gases_meV_per_cation": {"r²SCAN+rVV10": 269.4, "r²SCAN": 237.5, "PBEsol": 223.7, "LDA": 229.9, "one-shot HSE06": 230.2}, "its_own_crystal's_part_of_that_meV_per_cation": {"r²SCAN+rVV10": 60.9, "r²SCAN": 79.8, "PBEsol": 78.7, "LDA": 54.7, "one-shot HSE06": 96.6}, "coverage": "2.67 × (HCl taken up) per nm²", "energy_of_the_change_from_the_bare_film_eV": {"for": "each (HCl taken up)", "r²SCAN+rVV10": -2.026, "r²SCAN": -1.802, "PBEsol": -1.626, "LDA": -2.01, "one-shot HSE06": -1.651, "methods_agree_on_the_sign": "yes"}}, "r²SCAN+rVV10_stress": {"about": "The film's stress beyond its crystal's, as the mean of its two faces. It's positive where a face would shrink, and x is along the cell's first axis.", "surface_stress_N_per_m": {"xx": -1.14, "yy": 2.2, "xy": -0.04}}, "levels_eV": {"the_top's_vacuum_over_the_bottom's": {"r²SCAN+rVV10": -0.01, "r²SCAN": -0.01, "PBEsol": -0.01, "LDA": -0.01}, "about_the_edges": "Against the vacuum beside each face. The film's own edges are its last filled and first empty levels, wherever in the film they lie. The crystal's edges are those of the bulk, placed by the mean potential at the middle layers' cations, so they leave out surface states and confinement.", "the_film's_own_edges": {"r²SCAN+rVV10": {"top": {"ionisation_energy": 8.03, "electron_affinity": 3.58}, "bottom": {"ionisation_energy": 8.04, "electron_affinity": 3.59}, "gap": 4.45}, "one-shot HSE06": {"top": {"ionisation_energy": 8.73, "electron_affinity": 3.11}, "bottom": {"ionisation_energy": 8.73, "electron_affinity": 3.11}, "gap": 5.62}}, "the_crystal's_edges": {"r²SCAN+rVV10": {"top": {"ionisation_energy": 8.19, "electron_affinity": 3.6}, "bottom": {"ionisation_energy": 8.19, "electron_affinity": 3.61}, "gap": 4.58}, "one-shot HSE06": {"top": {"ionisation_energy": 8.9, "electron_affinity": 3.12}, "bottom": {"ionisation_energy": 8.91, "electron_affinity": 3.12}, "gap": 5.79}}}, "r²SCAN+rVV10_structure": {"about": "Coordinations are Hoppe's effective ones, with their weighted bond lengths. An anion's charge is Bader's, with its hydrogens'. A face's anions are those down to 1.2 Å under its outer layer of cations.", "space_group_within_0.05_A": "P1", "its_cut_leaves_two_like_faces": true, "the_crystal": {"coordination": 6.7, "bond_A": 2.156, "bader_charge_e": 2.69, "anions": ["8 O on 4 cations at 2.23 Å, -1.34 e"]}, "layers_of_cations_from_the_top": {"coordination": [5.8, 6.9, 6.5, 6.6, 6.6, 6.4, 6.9, 5.8], "bond_A": [2.139, 2.168, 2.15, 2.156, 2.154, 2.147, 2.167, 2.139], "bader_charge_e": [2.62, 2.69, 2.68, 2.69, 2.69, 2.68, 2.69, 2.62]}, "spacings_between_them_A": [1.469, 2.035, 1.657, 1.931, 1.66, 2.037, 1.466], "their_changes_from_the_crystal's_percent": [-18.3, 13.2, -7.8, 7.5, -7.7, 13.3, -18.4], "each_face's_anions_and_any_foreign_ones_inside": {"top": ["1 Cl on 1 cation at 2.43 Å, -0.69 e", "3 O on 3 cations at 2.11 Å, -1.30 e", "1 OH on 2 cations at 2.22 Å, -0.71 e"], "bottom": ["1 Cl on 1 cation at 2.43 Å, -0.69 e", "3 O on 3 cations at 2.11 Å, -1.30 e", "1 OH on 2 cations at 2.22 Å, -0.71 e"]}, "cell_A": [[5.204, 0.0, 0.0], [0.0, 7.189, 0.0], [0.0, 0.0, 31.1]], "fractional_positions": {"Cl": "0.9708 0.2899 0.7752; 0.5283 0.0403 0.2248", "H": "0.6750 0.5230 0.7346; 0.8276 0.2723 0.2655", "O": "0.7270 0.5729 0.7072; 0.2977 0.9872 0.7057; 0.8192 0.9901 0.7012; 0.2354 0.4939 0.6969; 0.8269 0.2715 0.6495; 0.3333 0.2325 0.6444; 0.3343 0.7600 0.6428; 0.8314 0.7405 0.6417; 0.2216 0.4983 0.5899; 0.7068 0.0132 0.5893; 0.7182 0.4918 0.5863; 0.1968 0.9987 0.5812; 0.3042 0.2552 0.5300; 0.8047 0.7539 0.5288; 0.8037 0.2464 0.5286; 0.3079 0.7433 0.5283; 0.1992 0.0042 0.4718; 0.6954 0.9967 0.4714; 0.6968 0.5041 0.4712; 0.1893 0.4933 0.4700; 0.3056 0.7506 0.4189; 0.7848 0.2422 0.4137; 0.7964 0.7631 0.4106; 0.2811 0.2451 0.4101; 0.6701 0.4910 0.3583; 0.1683 0.5092 0.3576; 0.1665 0.9815 0.3550; 0.6742 0.0204 0.3505; 0.2672 0.2435 0.3032; 0.6820 0.7395 0.2985; 0.2034 0.7349 0.2942; 0.7759 0.3227 0.2929", "Zr": "0.0758 0.2213 0.7006; 0.0646 0.7526 0.6934; 0.5668 0.9976 0.6525; 0.5255 0.4964 0.6471; 0.0115 0.2497 0.5860; 0.0208 0.7469 0.5827; 0.5037 0.0016 0.5316; 0.5102 0.4977 0.5306; 0.9913 0.2452 0.4699; 0.9975 0.7529 0.4680; 0.4773 0.4964 0.4169; 0.4943 0.9998 0.4143; 0.9764 0.2451 0.3530; 0.9344 0.7466 0.3472; 0.4371 0.5014 0.3065; 0.4249 0.9699 0.2994"}}, "notes_on_the_results": {"doubts": ["The bare film leaves this phase, so the energy of the change from it includes that, and is only rough. "]}, "run_times": ["a crystal's r²SCAN+rVV10 relaxation in VASP, with steps from PET-MAD, 10 runs (12 to 24 atoms): 274 to 1,537 s each on 16 vCPUs (AMD EPYC, Intel Xeon).", "a search of the faces with the learned potential PET-MAD, 5 runs (48 to 52 atoms): 190 to 466 s each on 16 vCPUs (AMD EPYC, Intel Xeon).", "a film's r²SCAN+rVV10 relaxation in VASP, with steps from PET-MAD, 10 runs (48 to 52 atoms): 285 to 2,186 s each on 16 vCPUs (AMD EPYC, Intel Xeon).", "relaxations with the learned potential PET-MAD, 4 runs (48 to 52 atoms): 35 to 116 s each on 8 vCPUs (AMD EPYC, Intel Xeon).", "a film's single points in VASP, in r²SCAN+rVV10, r²SCAN, PBEsol and the LDA, with Bader's charges by critic2, 2 runs (48 to 52 atoms): 654 to 966 s each on 16 vCPUs (AMD EPYC).", "a film's one-shot HSE06 single point in VASP, after one in r²SCAN+rVV10, 2 runs (48 to 52 atoms): 587 to 831 s each on 16 vCPUs (Intel Xeon).", "a crystal's single points in VASP, in r²SCAN+rVV10, r²SCAN, PBEsol and the LDA, with Bader's charges by critic2 (12 atoms): 193 s on 8 vCPUs (AMD EPYC).", "a crystal's one-shot HSE06 single point in VASP, after one in r²SCAN+rVV10, 3 runs (12 atoms): 183 to 250 s each on 8 vCPUs (AMD EPYC).", "a crystal's single points in VASP, in r²SCAN+rVV10, r²SCAN, PBEsol and the LDA, with Bader's charges by critic2, 2 runs (12 atoms): 155 to 179 s each on 16 vCPUs (AMD EPYC).", "a film's HSE06 single point in VASP, after one in r²SCAN+rVV10 (48 atoms): 3,158 s on 32 vCPUs (AMD EPYC).", "a crystal's HSE06 single point in VASP, after one in r²SCAN+rVV10 (12 atoms): 925 s on 32 vCPUs (AMD EPYC).", "a crystal's r²SCAN+rVV10 relaxation in VASP, with steps from PET-MAD, 2 runs (12 atoms): 330 to 446 s each on 8 vCPUs (Intel Xeon).", "a molecule's r²SCAN+rVV10 relaxation in VASP, and its single points in the other functionals (2 atoms): 239 s on 16 vCPUs (AMD EPYC)."]}